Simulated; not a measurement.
{"formula": "Rb2WO4", "space_group": "C2/m", "property": "surface energy and band edges", "of": {"face": "(0 0 1)", "termination": "2 O, with W at 1.02 Å beneath it as cut"}, "method": {"name": "r²SCAN on a slab, with HSE06 for the band edges that are marked so", "program": "dft", "known_error": "In our tests on ten faces, ionisation energies were on average 0.4 eV off in HSE06 and 0.8 in r²SCAN, and up to 1.1 and 1.7 too low (MgO), and seven faces' affinities 0.3 and 0.4 eV off on average, and up to 0.9 and 1.2; the surface energy is untested."}, "notes": ["The band edges are the crystal's own, and leave out the face's states in the gap.", "The cut breaks 19.8 Rb–O (2.93 to 3.07 Å) bonds per nm², for the two new faces together.", "The slab is bare and stoichiometric. A learned potential (PET-OMat) chose its cut and starting positions, from which r²SCAN relaxed it, with its middle held. A reconstruction may have been missed.", "The values leave out spin–orbit coupling.", "The remaining notes are on the crystal's structure and ground state.", "In a wide-gap oxide of Ti, V, Nb, Ta, Mo or W, the gap in r²SCAN is typically 0 to 15% below the measured edge of absorption, by our tests."], "structure": {"cell": {"a": 12.874, "b": 6.27, "c": 7.874, "beta": 115.82}, "sites": [["Rb", "4i", 0.0104, 0, 0.2368], ["Rb", "4i", 0.3444, 0, 0.2553], ["W", "4i", 0.3257, 0, 0.7774], ["O", "4i", 0.1746, 0, 0.6258], ["O", "4i", 0.4097, 0, 0.6472], ["O", "8j", 0.1421, 0.2681, 0.0782]], "relaxed_in": "r²SCAN", "starting_structure": "a measured one from the Crystallography Open Database", "slab": {"atoms": 42, "thickness_A": 21.3, "surface_cell": {"a": 6.27, "b": 7.16, "gamma": 116.0}}}, "values": {"surface_energy_J_per_m2": 0.31, "ionisation_energy_eV": 7.2, "electron_affinity_eV": 1.98, "ionisation_energy_hse06_eV": 7.96, "electron_affinity_hse06_eV": 1.79, "gap_at_face_eV": 5.1, "filled_surface_states_above_valence_top_eV": 0.12, "tensile_surface_stress_averaged_over_directions_N_per_m": 0.0, "outer_atoms_move_out_from_slab_middle_A": {"O": -0.1}}, "ground_state": {"method": "r²SCAN", "program": "dft", "energy_above_hull_meV_per_atom": 0, "magnetic_order": "none"}, "notes_on_the_results": {"notes": ["Another cut of this face gives 0.21 J/m²."]}, "run_times": {"this_property": ["The learned potential PET-OMat, first guess at the structure, which DFT may not use (14 atoms): 9 s on 4 vCPUs (AMD EPYC).", "The learned potential PET-OMat, screening and relaxations of candidate slabs, 3 runs (at most 128 atoms): from 85 s (1 face) to 16 min (16 faces) on 16 vCPUs, summing to 20 min.", "r²SCAN relaxation in a fixed cell, 8 runs (9 k-points, cell with vacuum): from 12 s (28 atoms, 4 steps) to 24 s (42 atoms, 4 steps) on 16 vCPUs (AMD EPYC), summing to 2.4 min.", "r²SCAN single point, 7 runs (cell with vacuum): from 10 s (28 atoms, 16 k-points) to 22 s (42 atoms, 16 k-points) on 16 vCPUs (AMD EPYC), summing to 1.9 min.", "r²SCAN single point, 8 runs: from 13 s (14 atoms, 4×4×4 k-mesh) to 38 s (28 atoms, 12 k-points, cell with vacuum) on 4 vCPUs (AMD EPYC), summing to 2.5 min.", "r²SCAN single point with band energies, 4 runs (42 atoms, cell with vacuum): from 26 s to 43 s (both of those: 16 k-points, bands at 13 k-points) on 16 vCPUs (AMD EPYC), summing to 2.1 min.", "r²SCAN single point with band energies, 2 runs (14 atoms, bands at 1 k-point): 8 s (3×3×3 k-mesh) and 8 s (30 k-points) on 4 vCPUs (AMD EPYC).", "HSE06 single point with band energies (14 atoms, 3×3×3 k-mesh, bands at 3 k-points): 16 s on 16 vCPUs (AMD EPYC).", "HSE06 single point, 4 runs (28 atoms, 4 k-points, cell with vacuum): 21 to 32 s each on 16 vCPUs (AMD EPYC), summing to 99 s.", "Together these used 7.8 vCPU-hours.", "These runs were for 4 cuts of its faces together."]}}